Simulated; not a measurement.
{"formula": "C20H20N6NiO10", "space_group": "P-1", "property": "effective masses", "method": {"name": "r²SCAN+rVV10 without spin–orbit coupling or phonons, as the bare bands' conductivity masses, averaged over each edge's carriers at 300 K", "program": "The DFT code and BoltzTraP2 26.3.1"}, "notes": ["A carrier's mass is the harmonic mean over directions.", "The distance to the next band is the least at one k-point, among the states within 0.1 eV of the edge.", "A density-of-states mass is that of one band with both spins which would hold as many carriers.", "The moments are held in their order, which a real crystal may have lost at 300 K. Another order, even of nearly the same energy, can halve or double a heavy mass.", "Values are capped at 50 mₑ. A heavier mass is only rough, and the interpolation's noise can make it far too light.", "Coordinates of k are in the reciprocal axes of the conventional cell.", "The remaining notes are on the crystal's structure and ground state.", "Without a U, the gap in r²SCAN+rVV10 of a compound with moments on an open d shell can be several times too narrow.", "r²SCAN+rVV10 can choose the wrong magnetic order, or give one to a crystal that really has none."], "caution": "Some of these results are doubtful; see the notes after them.", "structure": {"cell": {"a": 5.568, "b": 7.726, "c": 12.464, "alpha": 77.7, "beta": 89.61, "gamma": 89.21}, "sites": [["Ni", "1a", 0, 0, 0], ["C", "2i", 0.0596, 0.6216, 0.1247], ["C", "2i", 0.1708, 0.995, 0.2283], ["C", "2i", 0.2162, 0.8934, 0.4299], ["C", "2i", 0.2846, 0.5074, 0.8896], ["C", "2i", 0.2982, 0.3339, 0.943], ["C", "2i", 0.3093, 0.8941, 0.3256], ["C", "2i", 0.3354, 0.8088, 0.5238], ["C", "2i", 0.3545, 0.2846, 0.5919], ["C", "2i", 0.4488, 0.2767, 0.4893], ["C", "2i", 0.4777, 0.1985, 0.6848], ["O", "2i", 0.0095, 0.9167, 0.7519], ["O", "2i", 0.1323, 0.4454, 0.4031], ["O", "2i", 0.2416, 0.9827, 0.1332], ["O", "2i", 0.2895, 0.9114, 0.918], ["O", "2i", 0.3848, 0.335, 0.3021], ["N", "2i", 0.0573, 0.5327, 0.8475], ["N", "2i", 0.0817, 0.2546, 0.9337], ["N", "2i", 0.3129, 0.3587, 0.3914], ["H", "2i", 0.0106, 0.3508, 0.196], ["H", "2i", 0.0472, 0.9619, 0.4341], ["H", "2i", 0.2424, 0.6389, 0.1476], ["H", "2i", 0.1878, 0.3557, 0.5977], ["H", "2i", 0.2067, 0.9072, 0.8481], ["H", "2i", 0.2664, 0.8104, 0.6051], ["H", "2i", 0.4122, 0.6127, 0.8784], ["H", "2i", 0.4471, 0.2618, 0.9868], ["H", "2i", 0.4379, 0.9774, 0.8992], ["H", "2i", 0.407, 0.2043, 0.7652]], "relaxed_in": "r²SCAN+rVV10", "starting_structure": "a measured one from the Crystallography Open Database"}, "values": {"electron_mass_mₑ": 9.2, "electron_masses_by_direction_mₑ": {"at 10° from the normal to the bc plane": 4.5, "at 10° from b": 10, "normal to the ab plane": "over 50"}, "electron_density_of_states_mass_mₑ": 8.8, "effective_density_of_conduction_states_at_300_K_per_cm3": 6.5e+20, "conduction_bottom_at": "near k = (0.39, 0.27, −0.25)", "distance_to_the_next_conduction_band_of_its_spin_eV": 0.03, "distance_to_the_conduction_bottom_of_the_other_spin_eV": 0.0, "hole_mass_mₑ": "over 50", "hole_masses_by_direction_mₑ": {"at 3° from the normal to the bc plane": 28, "at 4° from b": 44, "normal to the ab plane": "over 50"}, "hole_density_of_states_mass_mₑ": 9.2, "effective_density_of_valence_states_at_300_K_per_cm3": 7e+20, "valence_top_at": "zone-boundary point k = (0.5, 0, 0)", "distance_to_the_next_valence_band_of_its_spin_eV": 0.31, "distance_to_the_valence_top_of_the_other_spin_eV": 0.18}, "ground_state": {"method": "r²SCAN+rVV10", "program": "dft", "energy_above_hull_meV_per_atom": 292, "magnetic_order": "ferromagnetic", "kind_of_order_is_decided_in_this_method": false}, "notes_on_the_results": {"notes": ["Electrons, whose edge lies at a point near k = (0.39, 0.27, −0.25): 4.46 mₑ at 10° from the normal to the bc plane, 10.2 at 10° from b and 220 normal to the ab plane, with a harmonic mean of 9.16. Their density-of-states mass, that of one band with both spins which would hold as many carriers as all their valleys do, is 8.79 mₑ. At the edge's own wavevector, the next band of its spin lies 0.16 eV higher. Among the states within 0.1 eV of the edge, that vertical distance falls to about 0.03 eV. The other spin's edge lies at about the same level.", "Holes, whose edge lies at the zone-boundary point k = (0.5, 0, 0): 28.1 mₑ at 3° from the normal to the bc plane, 43.5 at 4° from b and 690 normal to the ab plane, with a harmonic mean of 50. Their density-of-states mass, that of one band with both spins which would hold as many carriers as all their valleys do, is 9.19 mₑ. At the edge's own wavevector, the next band of its spin lies 0.32 eV lower. Among the states within 0.1 eV of the edge, that vertical distance falls to about 0.31 eV. The other spin's edge lies about 0.18 eV lower.", "HSE06 puts the valence top at zone-boundary point k = (0.5, 0, 0.5), so the holes' masses may differ from these.", "The gap of these bands, 1.31 eV, is well under HSE06's, 2.46, but HSE06 can overstate the gaps of such compounds, so either may be the nearer.", "The remaining notes are on the crystal's structure and ground state.", "Its volume ends 6% smaller than in the measured structure from which it began. The calculation leaves out thermal and zero-point expansion.", "The magnetic order is undecided, since the lowest states are too close to rank with confidence."], "on_the_method": {"known_error": "We have no test on magnets or on crystals of molecules or on bands as narrow as its electrons' and holes', whose masses depend strongly on the functional, and whose real carriers often hop as small polarons."}}, "run_times": {"this_property": ["r²SCAN+rVV10 single point with band energies, 5 runs (57 atoms, 96 k-points, spin-polarised): from 66 s (bands at 55 k-points) to 3.3 min (bands at 320 k-points) on 16 vCPUs (Intel Xeon), summing to 11 min.", "BoltzTraP2, band interpolation and Boltzmann transport (57 atoms, 8 bands, 303 irreducible k-points): 4 s on 4 vCPUs (AMD EPYC).", "Together these used 2.9 vCPU-hours."]}}